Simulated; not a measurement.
{"material": "amorphous B₄₃N₂₇Si₁₆H₁₄ at 2.610 g/cm³", "family": "covalent amorphous films", "design": {"base": "B", "second": "Si", "second_percent": 16, "third": "N", "third_percent": 27, "fourth": "H", "fourth_percent": 14, "packing": 96}, "nominal_atomic_percent": {"B": 43.0, "H": 14.0, "N": 27.0, "Si": 16.0}, "method": "One cell of this glass, which learned potentials quenched from the melt and DFT then relaxed. One cell's values scatter about the glass's. Springs hindered gas molecules from forming while it was hot, and where there is Si they also hinder any O from bonding to C or H. The density is an input. So fast a quench leaves far more dangling bonds than a real film has, and the composition may really crystallise or unmix. VASP then calculated the cells in r²SCAN+rVV10 at one k-point, without spin. A cell counts as relaxed if no force is over 0.15 eV/Å. A learned potential proposes how the ions follow a strain or a field, and directions in which it slides are pinned. That can leave one cell's modulus a fifth too high. The moduli are Voigt's averages, an upper bound. Neighbours are counted within 0.4 Å of the sum of their covalent radii but not across four-membered rings, and their means are over the atoms other than hydrogen. The mean bond length averages each kind of bond's median, and leaves out bonds to hydrogen. The formation energy is from the elements' crystals and molecules, whose runs had their own cutoff and k-meshes, with no correction. The electrons' responses are plain r²SCAN's. The spectrum is of independent electrons on a finer mesh, with the empty bands raised by HSE06's shift. The index is at 633 nm, from ε∞ in a finite field, with that spectrum's dispersion. A defect's absorption can pull a cell's index below √ε∞.", "check_against_measurements": {"summary": "Against measurements on deposited films, at their measured densities, this method's mean error, and its root-mean-square error in a change, were: Young's modulus 15% high and 31% (9 cases, and 4 with no value); index 31% high and 76% (10 cases, and 7 with no value); dielectric constant κ 4% low and 23% (13 cases, and 1 with no value). Over amorphous materials of all sorts, they were 1% high and 2% for 50 bond lengths, and 1% high and 13% for 53 coordination numbers. The index did no better than predicting no change. No formation energy or thermal conductivity was compared.", "properties": {"Young's modulus": {"bar": "missed, with an error in a change of 31%, against a bar of 22% and 143% for predicting no change", "least_change_taken_as_resolved": "37%"}, "dielectric constant κ": {"bar": "missed, with an error in a change of 23%, against a bar of 15% and 40% for predicting no change", "least_change_taken_as_resolved": "27%"}, "mean bond length": {"bar": "missed, with an error in a change of 2.7% among films, against a bar of 2% and 22% for predicting no change", "least_change_taken_as_resolved": "4%"}, "mean coordination number": {"bar": "missed, with an error in a change of 13% (15% among films), against a bar of 10% and 69% for predicting no change", "least_change_taken_as_resolved": "17%"}}, "failed": {"refractive index": "an error in a change of 76%, against a bar of 3.5% and 18% for predicting no change"}}, "atoms_in_the_cell": {"B": 48, "H": 16, "N": 30, "Si": 18}, "density_g_per_cm3": 2.61, "youngs_modulus_gpa": 249.555, "mean_coordination": 4.177, "mean_bond_length_angstrom": 1.744, "formation_energy_ev_per_atom": -0.364, "pressure_gpa": 7.133, "bulk_modulus_gpa": 171.073, "shear_modulus_gpa": 99.276, "hse06_gap_between_levels_at_gamma_ev": 1.693, "failures": ["It gave no response to a field. Its ε∞ was very uneven or far too large, as a level in the gap can make it, and is left out."], "structure_from_the_learned_potential": {"cubic_cell_side_angstrom": 9.759, "positions_angstrom": {"B": [[4.073, 0.721, 5.426], [2.55, 1.423, 1.947], [2.898, 9.151, 7.212], [0.249, 6.114, 1.135], [1.463, 6.349, 5.229], [5.652, 4.64, 1.806], [8.91, 5.617, 6.439], [0.844, 5.524, 6.538], [0.072, 2.532, 5.757], [3.984, 2.819, 5.025], [8.478, 1.836, 5.044], [8.459, 4.02, 2.649], [1.293, 7.231, 6.848], [0.616, 3.422, 2.685], [5.352, 5.396, 9.641], [4.334, 0.332, 0.603], [7.399, 4.637, 6.196], [3.089, 4.604, 8.014], [0.034, 4.895, 3.319], [9.516, 3.748, 9.26], [3.775, 6.899, 7.34], [4.886, 1.571, 3.078], [3.481, 5.434, 0.725], [8.622, 5.809, 2.387], [7.711, 4.848, 9.497], [4.433, 7.742, 9.422], [1.045, 4.794, 0.172], [6.548, 9.265, 9.574], [6.964, 9.162, 2.155], [0.067, 5.478, 4.944], [7.401, 4.78, 1.521], [1.393, 4.93, 1.982], [6.34, 6.381, 7.739], [8.324, 6.148, 0.746], [9.609, 8.16, 7.146], [5.616, 8.236, 1.893], [4.917, 2.896, 7.347], [9.399, 5.572, 9.248], [7.152, 7.129, 5.588], [9.686, 6.461, 7.759], [6.149, 2.046, 0.911], [1.269, 3.328, 1.065], [1.762, 8.093, 4.111], [3.473, 9.02, 2.649], [0.218, 0.971, 4.966], [5.116, 4.234, 3.369], [6.631, 3.484, 2.694], [8.296, 7.173, 6.963]], "H": [[5.686, 3.49, 8.038], [2.23, 6.2, 8.978], [7.818, 7.17, 0.479], [5.158, 1.74, 7.385], [8.385, 4.634, 7.088], [1.509, 4.59, 6.904], [7.441, 7.216, 7.922], [5.587, 5.802, 2.062], [7.054, 3.653, 6.772], [0.767, 7.183, 1.131], [3.346, 3.21, 3.016], [3.303, 0.173, 0.027], [0.913, 3.269, 5.3], [6.262, 3.745, 3.941], [6.39, 7.304, 1.815], [3.328, 8.152, 9.294]], "N": [[2.476, 6.909, 4.416], [5.093, 7.41, 7.837], [7.576, 9.432, 0.817], [4.673, 4.263, 0.6], [4.663, 5.415, 4.171], [1.998, 0.371, 7.681], [3.871, 0.642, 2.155], [6.501, 5.441, 8.819], [4.354, 7.927, 2.682], [6.307, 8.365, 5.586], [2.074, 8.822, 2.949], [4.135, 9.606, 6.564], [2.999, 1.818, 5.466], [2.792, 5.475, 2.04], [5.08, 0.795, 4.398], [5.259, 8.796, 0.416], [6.663, 9.603, 8.165], [4.837, 3.43, 5.931], [7.566, 9.565, 3.371], [7.437, 1.159, 5.869], [6.405, 5.824, 6.261], [4.193, 3.001, 3.551], [3.755, 5.475, 7.103], [3.442, 3.127, 8.084], [2.649, 7.723, 7.205], [6.13, 2.12, 2.327], [2.377, 5.216, 9.231], [5.023, 1.577, 0.148], [4.446, 6.404, 0.202], [2.522, 2.535, 0.993]], "Si": [[5.582, 8.836, 7.034], [8.867, 0.938, 3.284], [2.282, 2.001, 7.181], [4.867, 5.108, 5.813], [0.157, 2.563, 7.717], [9.258, 0.084, 0.466], [0.224, 8.687, 5.196], [7.621, 2.756, 9.451], [8.426, 3.84, 4.679], [1.534, 1.945, 3.862], [0.276, 0.064, 8.077], [1.003, 0.122, 2.136], [6.597, 0.054, 4.767], [3.905, 2.817, 0.028], [8.561, 6.983, 4.145], [9.234, 2.316, 1.327], [3.636, 6.419, 3.242], [7.699, 1.138, 7.581]]}}, "structure_relaxed_by_dft": {"cubic_cell_side_angstrom": 9.759, "positions_angstrom": {"B": [[4.079, 0.719, 5.49], [2.575, 1.439, 2.003], [2.924, 9.136, 7.258], [0.236, 6.101, 1.138], [1.439, 6.387, 5.149], [5.639, 4.607, 1.816], [8.878, 5.722, 6.378], [0.856, 5.578, 6.518], [0.083, 2.539, 5.723], [4.031, 2.777, 5.076], [8.542, 1.726, 5.068], [8.469, 4.009, 2.702], [1.287, 7.259, 6.891], [0.633, 3.454, 2.675], [5.315, 5.441, 9.633], [4.331, 0.335, 0.631], [7.385, 4.618, 6.214], [3.091, 4.574, 8.011], [0.056, 4.935, 3.294], [9.534, 3.738, 9.224], [3.757, 6.873, 7.328], [4.884, 1.545, 3.107], [3.469, 5.434, 0.715], [8.621, 5.838, 2.385], [7.677, 4.878, 9.495], [4.399, 7.76, 9.417], [1.035, 4.779, 0.152], [6.505, 9.305, 9.567], [6.939, 9.152, 2.133], [0.055, 5.498, 4.937], [7.394, 4.754, 1.545], [1.417, 4.91, 1.968], [6.282, 6.369, 7.731], [8.32, 6.149, 0.75], [9.623, 8.202, 7.16], [5.624, 8.204, 1.864], [4.98, 2.987, 7.38], [9.38, 5.567, 9.222], [7.122, 7.081, 5.553], [9.674, 6.457, 7.753], [6.177, 2.002, 0.951], [1.3, 3.329, 1.078], [1.781, 8.051, 4.093], [3.5, 9.007, 2.666], [0.264, 0.9, 4.897], [5.108, 4.207, 3.38], [6.606, 3.477, 2.693], [8.312, 7.225, 6.991]], "H": [[5.685, 3.651, 8.059], [2.209, 6.159, 8.956], [7.812, 7.174, 0.471], [5.434, 1.821, 7.428], [8.339, 4.776, 7.084], [1.431, 4.588, 6.901], [7.406, 7.29, 7.875], [5.731, 5.789, 2.005], [7.132, 3.668, 6.893], [0.774, 7.168, 1.16], [3.338, 3.162, 3.107], [3.296, 0.201, 0.053], [0.946, 3.241, 5.269], [6.266, 3.734, 3.943], [6.296, 7.22, 1.708], [3.299, 8.184, 9.254]], "N": [[2.526, 6.89, 4.408], [5.073, 7.378, 7.829], [7.541, 9.487, 0.792], [4.685, 4.276, 0.594], [4.655, 5.386, 4.166], [2.043, 0.354, 7.759], [3.884, 0.632, 2.17], [6.479, 5.495, 8.836], [4.375, 7.913, 2.696], [6.323, 8.337, 5.598], [2.088, 8.817, 2.945], [4.159, 9.602, 6.626], [3.066, 1.814, 5.593], [2.796, 5.483, 2.025], [5.052, 0.748, 4.423], [5.235, 8.801, 0.397], [6.631, 9.627, 8.15], [4.901, 3.421, 5.956], [7.563, 9.533, 3.351], [7.413, 1.168, 5.812], [6.384, 5.813, 6.28], [4.214, 2.967, 3.602], [3.737, 5.451, 7.099], [3.508, 3.096, 8.089], [2.646, 7.715, 7.187], [6.164, 2.074, 2.367], [2.374, 5.18, 9.221], [5.056, 1.565, 0.164], [4.4, 6.429, 0.193], [2.531, 2.507, 0.978]], "Si": [[5.584, 8.797, 7.045], [8.856, 0.923, 3.22], [2.339, 1.97, 7.229], [4.856, 5.094, 5.804], [0.151, 2.505, 7.687], [9.235, 0.108, 0.46], [0.189, 8.594, 5.147], [7.611, 2.838, 9.504], [8.479, 3.872, 4.731], [1.486, 1.908, 3.703], [0.307, 0.111, 8.074], [1.015, 0.074, 2.086], [6.574, 0.01, 4.727], [3.936, 2.805, 0.062], [8.501, 7.003, 4.089], [9.257, 2.31, 1.312], [3.66, 6.411, 3.217], [7.249, 1.364, 7.54]]}}, "run_times": ["melt and quenches on learned NEPs in LAMMPS, and an anneal on PET-MAD-S 1.6, 6 runs (110 to 114 atoms): 5,798 to 7,456 s each on 4 vCPUs (AMD EPYC).", "r²SCAN+rVV10 relaxation in VASP, 6 runs (110 to 114 atoms): 341 to 642 s each on 16 vCPUs (AMD EPYC, Intel Xeon).", "r²SCAN response to a field in VASP, 4 runs (110 to 114 atoms): 340 to 782 s each on 16 vCPUs (AMD EPYC, Intel Xeon).", "r²SCAN+rVV10 force constants in VASP, 4 runs (110 to 114 atoms): 412 to 802 s each on 16 vCPUs (AMD EPYC).", "r²SCAN+rVV10 elastic constants in VASP, 6 runs (110 to 114 atoms): 509 to 1,185 s each on 16 vCPUs (AMD EPYC, Intel Xeon).", "HSE06 levels in VASP, 4 runs (110 to 114 atoms): 43 to 94 s each on 16 vCPUs (AMD EPYC, Intel Xeon).", "r²SCAN optical spectrum in VASP, 4 runs (110 to 114 atoms): 175 to 347 s each on 16 vCPUs (AMD EPYC, Intel Xeon)."]}